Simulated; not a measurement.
{"film": "RhAl", "face": "RhAl(110)", "precursor": "Rh(acac)(CO)2", "co_reactants": ["AlCl3", "H2"], "abbreviations": {"Hacac": "acetylacetone (enol), C5H8O2", "acac": "acetylacetonate, C5H7O2"}, "about": "A calculated cycle of thermal atomic layer deposition (ALD), in growth on one face of the film itself, so it says nothing of nucleation on another material. Its values are calculated, and use a measurement only where they say so. The precursor and the process may never have been tried, and volatility wasn't calculated. * marks an adsorbed species, (g) a gas and (s) a solid. Formulas show which atoms are joined, and no multiple bonds.", "caveat": "In rev-vdW-DF2's tests of this slab with Cl, CO and an adatom, a finer k-mesh than the energies' moved an energy of adsorption by up to 0.04 eV (2.3%), a wider cell (where the site was the same) by 0.009 eV (0.5%), and more held layers by 0.06 eV (3.7%), where the percentages are of those energies' mean size.", "series": ["Thermal ALD on RhAl(110) with AlCl3 and then H2, in which the metal's precursor changes", "Thermal ALD on RhAl(110) from Rh(acac)(CO)2, in which the co-reactant changes", "Thermal ALD from Rh(acac)(CO)2 and AlCl3 and then H2, in which the film or its face changes"], "conditions": "Rh(acac)(CO)2 at 10 Pa for 2 s, then AlCl3 at 100 Pa for 10 s, then H2 at 100 Pa for 10 s, each followed by 5 s in vacuum. Single AlCl3 units are in equilibrium with larger molecules, which are taken to land as such units with no barrier.", "method": {"slab": "The slab was cut from the crystal at rev-vdW-DF2's lattice (a = 2.990 Å), and is 6.4 Å thick, with its lowest 50% of atoms held and Al and Rh outermost. In rev-vdW-DF2 it had the lowest surface energy of 8 endings of 5 low-index faces that aren't polar, each in its smallest cell, at chemical potentials midway between those of the film's equilibria with its two neighbouring solids.", "dft": "Plane-wave PAW DFT in our DFT code. Each adsorbed fragment and each step was calculated alone on a slab about 11 to 14 Å wide. Learned potentials proposed poses and paths, and rev-vdW-DF2 gave the structures and the adsorbates' harmonic vibrations. r²SCAN+rVV10, optB88-vdW and RPBE are single points on those. optB88-vdW is close kin to rev-vdW-DF2, so their agreement shows little. RPBE has no dispersion, and can leave a molecule unbound on those structures, which acts as a false barrier to its landing, so its kinetics means little for bulky precursors.", "network": "The steps were listed by rule: the loss of each ligand, the scissions of small fragments, chosen transfers of H and of ligands, and the ways to volatile products. A step outside that list may be faster. A metal complex or silane that any of our cycles doses is taken only in the pose in which it lands, even where a step makes it on the face. Some have a form that is lower by 0.2 to about 2 eV, so such a step can be far too slow. A larger ligand breaks down only by the one or two routes that a rough search with the learned potential PET-MAD found easiest, and takes H in one order. That choice matters: for one Ru precursor, adding other cycles' carbon fragments cut the growth 7 to 600 times, and the precursor's own deposition thousands of times. The co-reactant by itself runs on all this cycle's steps, which depend on the precursor's ligands, so its own deposit, and whether growth counts as self-limited, can differ greatly between cycles on one face.", "rates": "Harmonic transition-state theory, on the adsorbates' own modes less a saddle's lowest, with those under 50 cm⁻¹ raised to that, and ideal gases with their full entropy. There's no tunnelling, and equivalent paths count once. Diffusion and a molecule's landing in its adsorbed state are assumed to have no barrier. An atom joins or leaves a solid, with no barrier, as a bare adatom. On a flat face a lone one usually lies well above the solid, so the last ligand may leave more easily at a real step or island. A metal atom can also do so with one of the face's O, as at a kink, and in a further run with one halogen. Either can give etching, which may or may not be real. Where DFT's layers of a compound film's own elements, or of Al or Zn, gather into islands, atoms also pass straight between those and the solids, which can speed etching as well as growth, though a step's values are a lone adatom's. Other atoms first have to leave theirs.", "simulation": "Our own mean-field rate equations, with 15 sites a nm² and nothing fitted to measurements, ran from the clean face for up to 100 cycles. Residues can go on building up for thousands, so even a growth that isn't marked as still changing may later fall, or stop. By-products never return, one with a metal, Si or B but no C or H leaves no faster than its vapour pressure in that functional allows (where it isn't also a reactant, and the calculated solids and 100 Pa of O2 can make it up; RPBE's is often many powers of ten above the others', and can give false etching), and the face keeps its structure. In a cycle, residues stay on top and block the face, and a solid that their chemical potentials favour is only noted. The precursor was also run by itself, on the steps that all its cycles on this face share, and once more with its metal's carbides, nitrides, oxides and phosphides free to grow and one atomic layer of the film within reach. Any carbon of its own can also become graphite, with no barrier, in a third such run, and in no other. In those three its own O, and its N except on a nitride, are crowded as its other fragments are. No other solid has a surface of its own, so the model can miss the growth of an oxide that ends a real window. The cycles ended sooner only where they repeated exactly, or were very slow to integrate. Any others are marked as still changing if their deposit varied by over 5% plus 0.005 atoms a nm² in the last 30, unless they swing. A swing's mean can depend on the time steps. The metal and each calculated compound of the film's two elements can grow, with no barrier to nucleation or to mixing, though a bare metal atom reaches a compound only through its pure solid, and one atomic layer of the earlier film can react in each cycle, or in the whole of a reactant's run by itself. Many windows rest on that depth. Bare foreign adatoms that are under 1e-20 a site name no solid, unless the face also holds islands of them, or bare carbon chains. A gas whose solids weren't calculated is assumed to have another halide's vapour pressure: RhCl3 takes RhI3's. In rev-vdW-DF2 at 300 °C, 37 pairs of one metal's like chlorides, bromides and iodides, of which at least one was under 100 Pa, differed by a mean 0.8 powers of ten (6% of the free energy of vaporisation), and Mo's and Rh's fluorides by up to 4.", "crowding": "A fragment's binding weakens as in DFT's layers of it, or of one with the same two or more atoms other than H, and steeply beyond the densest, which a small cell can make too sharp for a large ligand. Any other, and NH3, is raised by the layer's spreading pressure times its van der Waals footprint, and if it's volatile by at most its binding. Any attraction in DFT's layers is left out, unless single atoms gather into islands. A gas with a calculated vapour pressure counts as volatile above 1e-4 Pa, a sharp switch that can itself start or stop the growth. Only this cycle's own layers lend their curves, so another cycle on this face may crowd the same fragment differently. A molecule that may lie on top of the layer takes almost no room, so one that evaporates slowly can pile up past a layer. A metal complex's saddle is raised as its reactants are, and any other by the mean of its two sides. There are no hydrogen bonds between unlike species, so NH3 and H2O are hindered too much. In 5678 of our rev-vdW-DF2 calculations of a fragment or a saddle in a layer of another, made after this rule was chosen, the mean rise was 0.52 eV, and 0.80 eV by this rule, whose mean error was 0.50 eV (77% of the rises' mean size). 40% of those layers were of O, CO, Cl or F, and 75% on pure metals. A full layer can jam, since a step's products need their whole size in it, which can give a false lack of growth. Growth can be very sensitive to those sizes: making one residue 7% smaller cut one cycle's a hundredfold, and giving fragments that differ only in H their own sizes, in place of one, moved some onsets by over 200 K, in several functionals alike. The model also assumes that H crowds only H, that bare metal atoms crowd only each other, that a co-reactant's own O, N, halogen, Si, B, Al or Zn species crowd only each other (but for O beside a halide or oxide precursor), and that all the rest crowd each other. In DFT's layers those groups do crowd each other. The assumption stands in for a real layer's defects and for reactions on top of it, so the groups' amounts can add up to more than a real face holds. One further run has a single group. Where a layer was calculated in two cells, and its lone fragment binds more strongly in the wider one than in the narrower, that gain is left out, as is any smaller repulsion."}, "checks_against_measurements": ["This model missed our pass mark against published processes (70% of each outcome right, and temperatures within 50 K, better than guessing their median and 75% in order). So did an earlier version, whose cases guided its changes. It ran at its own doses, on flat faces, and is fitted to no case, but wasn't built blind to any. Growth counted, self-limited or not, at any temperature that the paper tried, unless one foreign solid stayed favoured. The figures are rev-vdW-DF2's. Its new cases are too few for a pass. Of 6 processes that grew the metal, it grew it in 3, but all of those are just old cases with one more dose. In 6 that grew an oxide or a nitride, it grew no metal, but nothing else either. For 7 precursors, its temperatures of decomposition were a mean 219 K from the published ones (42% of the absolute temperature; +162 K with its sign), or 120 K (23%; +40 K) if their carbon can become graphite, against 85 K for guessing their median. Many of the published ones are only upper bounds, and one is disputed. On the old cases, which are no test of the changes, it grew the metal in 19 of the 24 that did (RPBE in 4, and rev-vdW-DF2 in 2 if every adsorbate crowds every other), and wrongly in 3 of the 11 that didn't. It was off by 78 K (16%; +58 K) in 18 lowest reported temperatures of growth, against 47 K for guessing, and by 267 K (50%; +255 K) in 8 of decomposition, or 126 K (24%; +37 K) with graphite, against 86 K. Temperatures outside 50 to 650 °C count as those ends, and without graphite 9 of the 15 precursors didn't decompose below 650 °C. Most of the processes that grew the metal burn the ligands of Ru, Rh or Ir, and none confirms the model's growth from a chloride, or of a silicide or an aluminide.", "Against the tabulated enthalpies of 26 whole reactions of 12 precursors (halides, carbonyls and RuO₄), for each molecule of precursor, the mean absolute error was 1.57 eV (47% of the mean size) in rev-vdW-DF2, 1.59 (47%) in r²SCAN+rVV10, 1.94 (57%) in optB88-vdW and 1.76 (52%) in RPBE. Every one was too far uphill in every method, so the methods' spread doesn't show this error. VASP repeated three of them in all but RPBE, and was a further 0.05 to 0.36 eV uphill (2% to 13% of the error). In rev-vdW-DF2, 93 differences between them of over 0.3 eV (5.1 on average) were 15% off, and 95% had the right sign. So rev-vdW-DF2 missed our pass mark (0.5 eV and 15%). For 3 that burn two precursors' ligands, the mean absolute error was 5.53 eV (8.9% of the mean size) in rev-vdW-DF2, 4.46 (7.1%) in r²SCAN+rVV10, 5.67 (9.1%) in optB88-vdW and 4.88 (7.8%) in RPBE. So rev-vdW-DF2 missed our pass mark (the same).", "Against 15 barriers of small molecules on Ru, Rh, Ir and NiAl, derived from measurements (three are those of functionals that match molecular beams, one of them RPBE), the mean absolute error was 0.41 eV (46% of the mean size) in rev-vdW-DF2, 0.50 (55%) in r²SCAN+rVV10, 0.35 (39%) in optB88-vdW and 0.16 (18%) in RPBE. On average rev-vdW-DF2 put the 7 from the gas 0.56 eV (77%) too low, the 5 splittings on the surface 0.29 eV (31%) too low and the 3 recombinations 0.28 eV (22%) too high. In rev-vdW-DF2, 29 differences between them of over 0.2 eV (0.87 on average) were 58% off, and 86% had the right sign. So rev-vdW-DF2 missed our pass mark (0.2 eV and 25%, with differences under 50% off and 85% right in sign). RPBE met it. Trends between faces are barely tested. No measured case had a halogen, a precursor or a large ligand, or was on Mo or a silicide.", "Against 9 binding energies of H, O and small molecules on Ru, Rh and Ir, derived from measurements, the mean absolute error was 0.33 eV (29% of the mean size) in rev-vdW-DF2, 0.49 (43%) in r²SCAN+rVV10, 0.33 (29%) in optB88-vdW and 0.29 (25%) in RPBE. In rev-vdW-DF2, all of them were too strong. RPBE's error is mostly that of NH₃ and two alkanes, which it binds too weakly or not at all. In rev-vdW-DF2, 7 differences between them of over 0.2 eV (0.61 on average) were 25% off, and 100% had the right sign. So rev-vdW-DF2 missed our pass mark (0.2 eV and 25%, with differences under 50% off and 85% right in sign). Trends between faces are barely tested. No measured case had a halogen, a precursor or a large ligand, or was on Mo or a compound."], "this_network": {"fragments": 89, "steps": {"with a saddle": 122, "with no saddle on their lowest proposed path": 3, "with an estimated top": 1, "dropped, since a fragment of theirs falls apart by itself": 1}, "layers": 15}, "how_steps_are_given": "Each functional's list is the reaction energy and the barrier (electronic, in eV), and log10 of the rate constant per second at 200, 300 and 400 °C. All are for the bare face, and count from reactants that lie apart, so crowding changes them. A rate is the constant times each reactant's coverage, and a landing's is for one site at its dose's pressure. The bonds and the prefactor are rev-vdW-DF2's, and the prefactor goes with the electronic barrier at 300 °C. The lists of fastest steps rank only scissions, chosen transfers and desorption, and not additions or most other reverse steps, which may be faster.", "cycle": {"simulation": "rev-vdW-DF2's at 275 °C", "outcome": "self-limited growth, with solid Al2O3 favoured", "its last cycle's balance for each Rh atom, to two figures, without traces but with side reactions, which an endless supply of gas can make huge": "Rh(acac)(CO)2(g) + 0.19 [AlCl3]2(g) + 0.33 AlCl3(g) + 1.6 H2(g) → 0.7 RhAl(s) + 0.3 Rh(s) + CH3CCC(CH3)O(g) + 2 CO(g) + 2.1 HCl(g) + H2O(g)", "route": "One closed route along that cycle's net flows, for one unit of RhAl. Others run beside it, so its net reaction needn't be the balance.", "net": {"reaction": "Rh(acac)(CO)2(g) + 1/2 [AlCl3]2(g) + 2 H2(g) → RhAl(s) + CH3CCC(CH3)O(g) + 2 CO(g) + 3 HCl(g) + H2O(g)", "electronic energy, and free energy at 200, 300 and 400 °C with each gas at 1 bar, in eV": {"rev-vdW-DF2": [4.73, 1.88, 1.31, 0.75], "r²SCAN+rVV10": [5.0, 2.14, 1.57, 1.01], "optB88-vdW": [5.03, 2.18, 1.61, 1.05], "RPBE": [4.14, 1.28, 0.72, 0.16]}, "agreement": "The functionals agree on the sign at 300 °C, where they differ by up to 0.89 eV, or 68% of its mean size.", "by_other_methods": {"about": "Enthalpy at 298 K, partly from measurement. The gases and the solid's free atoms are in each method, in Gaussians, with rev-vdW-DF2's vibrations. The atoms condense by their elements' measured enthalpies of sublimation (CRC Handbook, 2000), and a compound forms from its elements in rev-vdW-DF2. It has no spin–orbit coupling, whose lowering of a heavy atom would put deposition further downhill. No rate or simulation uses it. Against the tabulated enthalpies of 12 reductions of gaseous halides and oxides by H₂, the mean absolute error was 0.46 eV (20% of the mean size) in ωB97M-V, 0.55 (23%) in ωB97M(2) and 0.35 (15%) in CCSD(T). So ωB97M-V missed our pass mark (0.5 eV and 15%). On the 26 reactions by which the slabs' methods were checked, the mean absolute error was 0.72 eV (21% of the mean size) in ωB97M-V, 0.85 (25%) in ωB97M(2) and 0.32 (9.4%) in CCSD(T). On the 3 that burn ligands, the mean absolute error was 1.68 eV (2.7% of the mean size) in ωB97M-V, 1.68 (2.7%) in ωB97M(2) and 0.32 (2.1%) in CCSD(T) (on the 1 that gave a value). No scored case had Rh or Ir.", "enthalpy_at_25_°C_eV": {"CCSD(T)": 3.83, "ωB97M-V": 3.58, "ωB97M(2)": 4.09}}}, "doses": [{"dose": "Rh(acac)(CO)2", "sum": "Rh(acac)(CO)2(g) → Rh(s) + CH3CCC(CH3)O(g) + 2 CO(g) + 1/2 H2(g) + O*", "steps": [{"step": "Rh(acac)(CO)2(g) → Rh(acac)(CO)2*", "rev-vdW-DF2": [-2.77, 0.0, 3.7, 3.7, 3.6], "r²SCAN+rVV10": [-3.21, 0.0, 3.7, 3.7, 3.6], "optB88-vdW": [-2.69, 0.0, 3.7, 3.7, 3.6], "RPBE": [-0.36, 0.0, 0.3, -0.3, -0.7]}, {"step": "Rh(acac)(CO)2* → Rh(CH3C(O)CC(CH3)O)(CO)2* + H*", "note": "In DFT further bonds parted beyond its top.", "rev-vdW-DF2": [-0.35, 0.33, 11.8, 12.2, 12.5], "r²SCAN+rVV10": [-0.24, 0.48, 10.2, 10.9, 11.4], "optB88-vdW": [-0.42, 0.29, 12.3, 12.6, 12.9], "RPBE": [-0.67, 0.02, 13.0, 13.1, 13.1], "bonds_at_the_saddle": "C–H 1.54 Å", "log10_prefactor": 15.1}, {"step": "Rh(CH3C(O)CC(CH3)O)(CO)2* → Rh(CO)2* + CH3C(O)CC(CH3)O*", "rev-vdW-DF2": [-0.54, 0.06, 11.6, 11.7, 11.8], "r²SCAN+rVV10": [-0.61, 0.06, 11.6, 11.7, 11.8], "optB88-vdW": [-0.47, 0.04, 11.8, 11.9, 11.9], "RPBE": [-0.51, 0.06, 11.6, 11.7, 11.8], "bonds_at_the_saddle": "Rh–C 2.31 Å", "log10_prefactor": 12.2}, {"step": "CH3C(O)CC(CH3)O* → CH3CCC(CH3)O* + O*", "rev-vdW-DF2": [-0.23, 0.72, 5.1, 6.3, 7.2], "r²SCAN+rVV10": [-0.25, 0.76, 4.7, 6.1, 7.0], "optB88-vdW": [-0.29, 0.68, 5.6, 6.8, 7.6], "RPBE": [-0.08, 1.01, 2.0, 3.8, 5.1], "bonds_at_the_saddle": "C–O 1.73 Å", "log10_prefactor": 12.7}, {"step": "CH3CCC(CH3)O* → CH3CCC(CH3)O(g)", "rev-vdW-DF2": [2.81, 2.81, -9.7, -4.6, -1.1], "r²SCAN+rVV10": [3.04, 3.04, -12.2, -6.7, -2.8], "optB88-vdW": [2.76, 2.76, -9.3, -4.2, -0.7], "RPBE": [1.44, 1.44, 4.8, 7.4, 9.1], "log10_prefactor": 20.1}, {"step": "Rh(CO)2* → Rh(CO)* + CO*", "rev-vdW-DF2": [0.37, 0.65, 6.3, 7.5, 8.4], "r²SCAN+rVV10": [0.34, 0.61, 6.8, 8.0, 8.8], "optB88-vdW": [0.32, 0.63, 6.5, 7.7, 8.5], "RPBE": [0.16, 0.62, 6.7, 7.8, 8.6], "bonds_at_the_saddle": "Rh–C 2.63 Å", "log10_prefactor": 13.3}, {"step": "Rh(CO)* → Rh* + CO*", "rev-vdW-DF2": [0.17, 0.42, 8.1, 8.8, 9.4], "r²SCAN+rVV10": [0.16, 0.38, 8.6, 9.2, 9.7], "optB88-vdW": [0.18, 0.46, 7.7, 8.5, 9.1], "RPBE": [0.15, 0.56, 6.6, 7.6, 8.4], "bonds_at_the_saddle": "Rh–C 2.50 Å", "log10_prefactor": 12.6}, {"step": "CO* → CO(g)", "times": "2", "rev-vdW-DF2": [1.88, 1.88, -3.6, -0.3, 2.0], "r²SCAN+rVV10": [2.06, 2.06, -5.5, -1.9, 0.7], "optB88-vdW": [1.81, 1.81, -2.9, 0.3, 2.5], "RPBE": [1.52, 1.52, 0.2, 2.9, 4.7], "log10_prefactor": 16.3}, {"step": "2 H* → H2*", "times": "1/2", "rev-vdW-DF2": [0.47, 0.48, 7.8, 8.9, 9.7], "r²SCAN+rVV10": [0.49, 0.49, 7.6, 8.8, 9.6], "optB88-vdW": [0.45, 0.48, 8.0, 9.1, 9.9], "RPBE": [0.43, 0.45, 8.3, 9.3, 10.0], "bonds_at_the_saddle": "H–H 1.18 Å", "log10_prefactor": 13.2}, {"step": "H2* → H2(g)", "times": "1/2", "rev-vdW-DF2": [0.52, 0.52, 9.4, 10.3, 10.9], "r²SCAN+rVV10": [0.71, 0.71, 7.3, 8.5, 9.4], "optB88-vdW": [0.41, 0.41, 10.5, 11.2, 11.6], "RPBE": [0.3, 0.3, 11.7, 12.1, 12.5], "log10_prefactor": 14.8}, {"step": "Rh* → Rh(s)", "reaction_energy_eV": {"rev-vdW-DF2": -1.04, "r²SCAN+rVV10": -1.07, "optB88-vdW": -0.93, "RPBE": -0.76}}]}, {"dose": "AlCl3", "sum": "Rh(s) + 1/2 [AlCl3]2(g) → RhAl(s) + 3 Cl*", "steps": [{"step": "[AlCl3]2(g) → 2 AlCl3*", "times": "1/2", "rev-vdW-DF2": [-2.62, 0.0, 4.6, 3.9, 2.5], "r²SCAN+rVV10": [-2.86, 0.0, 4.7, 4.5, 3.7], "optB88-vdW": [-2.59, 0.0, 4.7, 4.1, 2.8], "RPBE": [-0.97, 0.0, 2.6, 1.1, 0.0]}, {"step": "AlCl3* → AlCl2* + Cl*, with no saddle by assumption", "note": "Many starts of AlCl3* fell apart as they relaxed on the learned potential PET-MAD, so the simulation lets it split and rejoin with no saddle, beside any path that has one. DFT didn't test that.", "reaction_energy_eV": {"rev-vdW-DF2": -0.16, "r²SCAN+rVV10": -0.18, "optB88-vdW": -0.12, "RPBE": -0.13}}, {"step": "AlCl2* → AlCl* + Cl*", "rev-vdW-DF2": [-0.09, 0.13, 11.2, 11.4, 11.6], "r²SCAN+rVV10": [-0.19, 0.08, 11.7, 11.9, 12.0], "optB88-vdW": [-0.02, 0.17, 10.9, 11.2, 11.4], "RPBE": [0.03, 0.21, 10.4, 10.8, 11.1], "bonds_at_the_saddle": "Al–Cl 2.70 Å", "log10_prefactor": 12.6}, {"step": "AlCl* → Al* + Cl*", "rev-vdW-DF2": [0.78, 0.94, 2.5, 4.2, 5.4], "r²SCAN+rVV10": [0.82, 1.05, 1.3, 3.3, 4.6], "optB88-vdW": [0.82, 0.96, 2.2, 4.0, 5.3], "RPBE": [1.17, 1.28, -1.1, 1.3, 2.9], "bonds_at_the_saddle": "Al–Cl 2.81 Å", "log10_prefactor": 12.5}, {"step": "Rh(s) + Al* → RhAl(s)", "reaction_energy_eV": {"rev-vdW-DF2": -1.54, "r²SCAN+rVV10": -1.76, "optB88-vdW": -1.51, "RPBE": -1.76}}]}, {"dose": "H2", "sum": "5/2 H2(g) + 3 Cl* + O* → 3 HCl(g) + H2O(g)", "steps": [{"step": "H2(g) → H2*", "times": "5/2", "rev-vdW-DF2": [-0.52, 0.0, 5.8, 5.7, 5.7], "r²SCAN+rVV10": [-0.71, 0.0, 5.8, 5.7, 5.7], "optB88-vdW": [-0.41, 0.0, 5.8, 5.7, 5.7], "RPBE": [-0.3, 0.0, 5.8, 5.7, 5.7]}, {"step": "H2* → 2 H*", "times": "5/2", "rev-vdW-DF2": [-0.47, 0.01, 13.0, 13.1, 13.1], "r²SCAN+rVV10": [-0.49, 0.0, 13.0, 13.1, 13.1], "optB88-vdW": [-0.45, 0.03, 13.0, 13.1, 13.1], "RPBE": [-0.43, 0.02, 13.0, 13.1, 13.1], "bonds_at_the_saddle": "H–H 1.18 Å", "log10_prefactor": 13.2}, {"step": "Cl* + H* → HCl*", "times": "3", "rev-vdW-DF2": [1.51, 1.58, -2.6, 0.3, 2.4], "r²SCAN+rVV10": [1.77, 1.77, -4.4, -1.1, 1.1], "optB88-vdW": [1.45, 1.56, -2.5, 0.4, 2.5], "RPBE": [1.17, 1.42, -0.9, 1.7, 3.5], "bonds_at_the_saddle": "Cl–H 1.52 Å", "log10_prefactor": 14.2}, {"step": "HCl* → HCl(g)", "times": "3", "rev-vdW-DF2": [0.25, 0.25, 11.3, 11.6, 11.9], "r²SCAN+rVV10": [0.26, 0.26, 11.2, 11.6, 11.8], "optB88-vdW": [0.28, 0.28, 10.9, 11.4, 11.6], "RPBE": [-0.01, 0.0, 13.0, 13.1, 13.1], "log10_prefactor": 13.9}, {"step": "H* + O* → OH*", "rev-vdW-DF2": [0.38, 1.21, 0.5, 2.8, 4.3], "r²SCAN+rVV10": [0.43, 1.32, -0.6, 1.8, 3.5], "optB88-vdW": [0.4, 1.25, 0.2, 2.5, 4.1], "RPBE": [0.31, 1.19, 0.8, 3.0, 4.5], "bonds_at_the_saddle": "O–H 1.29 Å", "log10_prefactor": 13.4}, {"step": "OH* + H* → H2O*", "rev-vdW-DF2": [0.64, 1.16, 1.1, 3.3, 4.8], "r²SCAN+rVV10": [0.76, 1.33, -0.7, 1.8, 3.5], "optB88-vdW": [0.64, 1.16, 1.2, 3.3, 4.8], "RPBE": [0.38, 1.0, 2.9, 4.7, 6.0], "bonds_at_the_saddle": "O–H 1.39 Å", "log10_prefactor": 13.5}, {"step": "H2O* → H2O(g)", "rev-vdW-DF2": [0.53, 0.53, 10.1, 10.9, 11.4], "r²SCAN+rVV10": [0.6, 0.6, 9.4, 10.3, 10.9], "optB88-vdW": [0.55, 0.55, 9.9, 10.7, 11.3], "RPBE": [0.17, 0.17, 13.0, 13.1, 13.1], "log10_prefactor": 15.5}]}]}, "competing_reactions": {"fastest_steps_of_each_reactant_and_ligand": {"Rh(acac)(CO)2*": [{"step": "Rh(acac)(CO)2* → Rh(CH3C(O)CC(CH3)O)(CO)2* + H*", "values": "as above"}, {"step": "Rh(acac)(CO)2* → Rh(CO)2* + acac*", "rev-vdW-DF2": [-0.73, 0.41, 9.6, 10.4, 11.0], "r²SCAN+rVV10": [-0.65, 0.47, 9.0, 9.9, 10.6], "optB88-vdW": [-0.74, 0.24, 11.4, 11.9, 12.3], "RPBE": [-0.79, 0.15, 12.3, 12.7, 12.9], "bonds_at_the_saddle": "Rh–C 3.02 Å", "log10_prefactor": 14.0}, {"step": "Rh(acac)(CO)2* → Rh(acac)(CO)* + CO*", "rev-vdW-DF2": [-0.64, 0.51, 8.6, 9.6, 10.3], "r²SCAN+rVV10": [-0.69, 0.55, 8.2, 9.2, 10.0], "optB88-vdW": [-0.7, 0.46, 9.2, 10.1, 10.7], "RPBE": [-1.01, 0.13, 12.6, 12.9, 13.1], "bonds_at_the_saddle": "Rh–C 3.13 Å", "log10_prefactor": 14.1}, {"step": "Rh(acac)(CO)2* → Rh(acac)(CO)2(g)", "rev-vdW-DF2": [2.77, 2.77, -9.3, -4.2, -0.6], "r²SCAN+rVV10": [3.21, 3.21, -14.0, -8.0, -3.9], "optB88-vdW": [2.69, 2.69, -8.5, -3.5, 0.0], "RPBE": [0.36, 0.36, 13.0, 13.1, 13.1], "log10_prefactor": 20.2}], "AlCl3*": [{"step": "AlCl3* → AlCl2* + Cl*", "rev-vdW-DF2": [-0.16, 0.0, 12.9, 12.9, 12.8], "r²SCAN+rVV10": [-0.18, 0.0, 13.0, 13.1, 13.1], "optB88-vdW": [-0.12, 0.02, 12.5, 12.5, 12.6], "RPBE": [-0.13, 0.06, 12.2, 12.3, 12.3], "bonds_at_the_saddle": "Al–Cl 2.92 Å", "log10_prefactor": 12.9}, {"step": "AlCl3* → AlCl3(g)", "rev-vdW-DF2": [1.94, 1.94, -3.5, -0.1, 2.3], "r²SCAN+rVV10": [2.15, 2.15, -5.7, -1.9, 0.7], "optB88-vdW": [1.94, 1.94, -3.5, -0.1, 2.2], "RPBE": [0.94, 0.94, 7.1, 8.6, 9.7], "log10_prefactor": 16.9}], "H2*": [{"step": "H2* → 2 H*", "values": "as above"}, {"step": "H2* → H2(g)", "values": "as above"}], "acac*": [{"step": "acac* → CH3C(O)CC(CH3)O* + H*", "rev-vdW-DF2": [-0.16, 0.47, 10.0, 10.7, 11.2], "r²SCAN+rVV10": [-0.21, 0.5, 9.7, 10.4, 11.0], "optB88-vdW": [-0.14, 0.45, 10.2, 10.9, 11.4], "RPBE": [-0.39, 0.05, 13.0, 13.1, 13.1], "bonds_at_the_saddle": "C–H 1.57 Å", "log10_prefactor": 14.9}, {"step": "acac* → CH3CCHC(CH3)O* + O*", "rev-vdW-DF2": [-0.1, 0.39, 9.0, 9.7, 10.1], "r²SCAN+rVV10": [-0.17, 0.42, 8.7, 9.4, 9.9], "optB88-vdW": [-0.17, 0.31, 9.9, 10.4, 10.7], "RPBE": [-0.15, 0.47, 8.2, 9.0, 9.5], "bonds_at_the_saddle": "C–O 1.95 Å", "log10_prefactor": 13.1}, {"step": "acac* → CH3C(CH)O* + CH3CO*", "rev-vdW-DF2": [0.08, 0.65, 6.8, 8.0, 8.8], "r²SCAN+rVV10": [-0.03, 0.63, 7.0, 8.2, 9.0], "optB88-vdW": [0.06, 0.62, 7.2, 8.3, 9.0], "RPBE": [-0.17, 0.47, 8.7, 9.5, 10.1], "bonds_at_the_saddle": "C–C 2.08 Å", "log10_prefactor": 13.7}], "CO*": [{"step": "CO* → CO(g)", "values": "as above"}, {"step": "CO* → C* + O*", "rev-vdW-DF2": [1.41, 2.69, -16.0, -11.1, -7.7], "r²SCAN+rVV10": [1.41, 2.88, -17.9, -12.7, -9.0], "optB88-vdW": [1.26, 2.67, -15.8, -10.9, -7.5], "RPBE": [1.98, 3.08, -20.1, -14.5, -10.6], "bonds_at_the_saddle": "C–O 1.78 Å", "log10_prefactor": 12.6}]}, "the_precursor_alone": {"about": "One dose and purge of the precursor on the clean face at 400 °C, in rev-vdW-DF2's simulation.", "gases_given_off_less_taken_up_per_nm2": {"CO(g)": 15, "Rh(acac)(CO)2(g)": -7.7, "CH3CCC(CH3)O(g)": 7.0, "H2(g)": 5.4, "CH3CCH(g)": 0.042, "C2H2(g)": 0.01, "CH3CHO(g)": 0.0051}, "left_on_each_nm2": {"O*": 8.3, "CCCHCC*": 0.63, "Rh*": 0.52}, "one_of_its_routes": "Rh(acac)(CO)2(g) → Rh(s) + CH3CCC(CH3)O(g) + 2 CO(g) + 1/2 H2(g) + O*", "steps": [{"step": "Rh(acac)(CO)2(g) → Rh(acac)(CO)2*", "values": "as above"}, {"step": "Rh(acac)(CO)2* → Rh(CH3C(O)CC(CH3)O)(CO)2* + H*", "values": "as above"}, {"step": "Rh(CH3C(O)CC(CH3)O)(CO)2* → Rh(CO)2* + CH3C(O)CC(CH3)O*", "values": "as above"}, {"step": "CH3C(O)CC(CH3)O* → CH3CCC(CH3)O* + O*", "values": "as above"}, {"step": "CH3CCC(CH3)O* → CH3CCC(CH3)O(g)", "values": "as above"}, {"step": "Rh(CO)2* → Rh(CO)* + CO*", "values": "as above"}, {"step": "Rh(CO)* → Rh* + CO*", "values": "as above"}, {"step": "CO* → CO(g)", "times": "2", "values": "as above"}, {"step": "2 H* → H2*", "times": "1/2", "values": "as above"}, {"step": "H2* → H2(g)", "times": "1/2", "values": "as above"}, {"step": "Rh* → Rh(s)", "values": "as above"}]}, "by_thermodynamics": {"about": "Each reactant's most favourable overall reaction by itself or with the film, whatever its rate, among the calculated solids and this network's gases, by rev-vdW-DF2's free energy at 300 °C.", "Rh(acac)(CO)2": {"reaction": "8/3 RhAl(s) + Rh(acac)(CO)2(g) → 4/3 Al2O3(s) + 11/3 Rh(s) + 21/4 C(s) + 7/4 CH4(g)", "electronic energy, and free energy at 200, 300 and 400 °C with each gas at 1 bar, in eV": {"rev-vdW-DF2": [-10.55, -10.14, -10.03, -9.92], "r²SCAN+rVV10": [-11.25, -10.84, -10.74, -10.62], "optB88-vdW": [-11.25, -10.84, -10.73, -10.62], "RPBE": [-6.99, -6.58, -6.47, -6.36]}, "agreement": "The functionals agree on the sign at 300 °C, where they differ by up to 4.27 eV, or 45% of its mean size."}, "AlCl3": {"reaction": "AlCl3(g) → 1/2 [AlCl3]2(g)", "electronic energy, and free energy at 200, 300 and 400 °C with each gas at 1 bar, in eV": {"rev-vdW-DF2": [-0.63, -0.22, -0.14, -0.06], "r²SCAN+rVV10": [-0.72, -0.3, -0.23, -0.15], "optB88-vdW": [-0.65, -0.24, -0.16, -0.08], "RPBE": [-0.46, -0.05, 0.03, 0.11]}, "agreement": "The functionals disagree on the sign at 300 °C, where they differ by up to 0.26 eV, or 186% of its mean size."}, "H2": "none"}, "decomposition_in_the_gas": {"method": "Single points in Gaussian bases in our DFT code, on PBE0-D3(BJ) structures, for the single steps that a search with the learned potential OrbMol-v2 found likeliest. Saddles have transition-state theory's rates, and bonds that break without one a ceiling, from rejoining at every collision. The rates are for 10 Pa of the vapour in 100 Pa of N2, and are forward ones alone, so less is lost where the products rejoin. Surfaces, chains and routes of several steps aren't counted, and can be far faster. Against 5 measured rates of silanes' and aluminium alkyls' eliminations at high pressure, the rates were off by a mean factor of 18.1 in ωB97M-V, 19.8 in PBE0-D3(BJ) and 86.0 in r²SCAN-D4. As free-energy barriers, in ωB97M-V, 8 differences between them of over 0.2 eV (0.68 on average) were 29% off, and 100% had the right sign. So ωB97M-V missed our pass mark (tenfold, with differences under 50% off and 85% right in sign). No transition metal's rate was checked, nor the slowing at low pressure. These rates aren't in the simulation.", "Rh(acac)(CO)2": {"no_result": "It isn't given here."}, "AlCl3": {"fastest_at_400_°C": "AlCl3 → AlCl2 + Cl", "log10 of a ceiling on the calculated channels' forward rate per second at 200, 300 and 400 °C": {"ωB97M-V": [-40.4, -30.4, -24.0], "PBE0-D3(BJ)": [-38.6, -28.8, -22.6], "r²SCAN-D4": [-38.8, -29.1, -22.9], "ωB97M(2)": [-39.3, -29.6, -23.4], "CCSD(T)": [-39.3, -29.6, -23.4]}, "notes_on_the_results": {"doubts": ["The splitting of Al2Cl6 isn't counted as decomposition. In ωB97M-V, 0.134% of the formula units in 10 Pa are single AlCl3 at 100 °C, and 99.8% at 400 °C. The total lacks their reactions with each other, and the oligomers' own channels."]}}, "H2": {"fastest_at_400_°C": "H2 → 2 H", "log10 of a ceiling on the calculated channels' forward rate per second at 200, 300 and 400 °C": {"ωB97M-V": [-39.8, -31.6, -25.8], "PBE0-D3(BJ)": [-38.0, -30.1, -24.5], "r²SCAN-D4": [-39.4, -31.3, -25.6], "ωB97M(2)": [-39.8, -31.6, -25.8], "CCSD(T)": [-40.2, -31.9, -26.1]}}}}, "simulated_growth": {"about": "Simulated every 25 °C. Growth is the metal's atoms a nm² in the last cycle, and counts from 0.15. It's unlimited, as in chemical vapour deposition, if it's over 30 or if a dose of the precursor by itself still deposits over a quarter as much after 200 to 1,900 s of it, on the shared steps, which lack any traps or routes that this cycle's add. That deposit may then still be changing, by tenfold or more. What one reactant deposits otherwise is named at about that share, and etching is a net loss of the metal. Such rates assume an endless supply of gas. Self-limited growth needn't be saturated, since the cycle may clear the residues that stop a reactant by itself. A window is where growth is self-limited, the metal's share of the deposit is within 9 at.% of the film's, the precursor doesn't go on depositing with its residues, and no foreign solid is named. One is named only if it's favoured at the end of every dose (in unlimited growth, of the precursor's), among the elements and the incomplete set of compounds, nearly all binary, that were calculated. The face also has to hold over one atom a nm² of each of its foreign elements, even if only in whole ligands, so a solid may be favoured within a window too. Of several, the one that gains most for each of its atoms is named, though another may be more stable. All four functionals put every checked deposition from a halide, a carbonyl or RuO4 too far uphill, by about half of its enthalpy's mean size, so a lack of growth, or etching, may be false even where they agree.", "doubt": "The precursor's carbon has no sink in the model's main runs, so any that stays shuts the face, and limits the growth by assumption. A lack of deposition by the precursor alone, or a window's upper end, is therefore no sign that it's stable. In the other limit, if its carbon can also become graphite with no barrier, which may be too easy, the precursor alone still stops up to 650 °C in rev-vdW-DF2. Other residues, or fragments that don't reach bare C, can still shut the face, so that is no sign of stability either. Near or below the simulated amounts of O*, DFT's layers rebuild the face or react, so their saturation is unsure, and a real face may go on reacting.", "rev-vdW-DF2": {"outcomes": {"50 to 100 °C": "no growth of RhAl, with solid Al2O3 favoured", "125 to 225 °C": "self-limited growth, off the film's composition, with solid Al2O3 favoured", "250 to 275 °C": "self-limited growth, with solid Al2O3 favoured", "300 to 525 °C": "self-limited growth, off the film's composition, with solid Al2O3 favoured", "550 to 650 °C": "self-limited growth, off the film's composition"}, "°C": [100, 150, 200, 250, 300, 350, 400], "Rh in a cycle": [0.069, 0.64, 1.7, 2.2, 3.2, 5.1, 5.6], "Al in a cycle": [0, 0.038, 0.84, 1.6, 1.6, 1.4, 1.3], "Rh from the precursor alone, with no sink for its carbon": [0.017, 0, 0, 0, 0, 0, 0], "Rh from the precursor alone, if its residues can form solids, and its carbon graphite, with no barrier": [0.017, 0, 0, 0, 0, 0, 0], "still_changing_in_the_last_cycle": "75 °C", "earlier_cycles_that_did_grow_where_the_last_doesn't,_if_ten_or_more": {"75 °C": 73, "100 °C": 17}, "C left in broken ligands by its first dose": [5.4, 0.041, 0.087, 0.13, 0.28, 0.78, 3.2], "at_100_°C_where_the_cycles_give_no_growth": {"left_on_each_nm2": {"O*": 9.6, "Cl*": 6.3, "H*": 0.074}, "most_limiting_step": "H* + O* → OH*, in the dose and purge of H2. Its barrier on the bare face is 1.21 eV. Made ten times faster both ways, it raises the growth a few cycles later from 0.069 to 0.13, the most of 15 tried that pile up no residue. Over the last 20 of 200 more cycles the mean growth is 0.14 with that haste, and 0.069 without."}}, "r²SCAN+rVV10": {"outcomes": {"50 to 150 °C": "no growth of RhAl, with solid Al2O3 favoured", "175 to 550 °C": "self-limited growth, off the film's composition, with solid Al2O3 favoured", "575 to 650 °C": "self-limited growth, off the film's composition"}, "°C": [100, 150, 200, 250, 300, 350, 400], "Rh in a cycle": [0.0066, 0.12, 0.6, 1.4, 2.1, 3.1, 5.0], "Al in a cycle": [0, 0, 0.1, 0.65, 1.1, 1.6, 1.4], "Rh from the precursor alone, with no sink for its carbon": [0.0072, 0, 0, 0, 0, 0, 0], "Rh from the precursor alone, if its residues can form solids, and its carbon graphite, with no barrier": [0.0072, 0, 0, 0, 0, 0, 0], "still_changing_in_the_last_cycle": "75 °C", "earlier_cycles_that_did_grow_where_the_last_doesn't,_if_ten_or_more": {"100 °C": 27, "125 °C": 10}, "C left in broken ligands by its first dose": [7.5, 1.1, 0.06, 0.11, 0.3, 0.86, 2.3], "at_150_°C_where_the_cycles_give_no_growth": {"left_on_each_nm2": {"O*": 9.8, "Cl*": 5.0, "H*": 0.39, "Rh*": 0.051}, "most_limiting_step": "2 OH* → H2O* + O*, in the dose and purge of H2. Its barrier on the bare face is 0.67 eV. Made ten times faster both ways, it raises the growth a few cycles later from 0.12 to 0.27, the most of 14 tried that pile up no residue. Over the last 20 of 200 more cycles the mean growth is 0.27 with that haste, and 0.12 without."}}, "optB88-vdW": {"outcomes": {"50 to 225 °C": "no growth of RhAl, with solid Al2O3 favoured", "250 to 400 °C": "self-limited growth, with solid Al2O3 favoured", "425 to 625 °C": "self-limited growth, off the film's composition, with solid Al2O3 favoured", "650 °C": "self-limited growth, off the film's composition"}, "°C": [100, 150, 200, 250, 300, 350, 400], "Rh in a cycle": [0, 0.011, 0.074, 0.18, 0.41, 0.88, 1.6], "Al in a cycle": [0, 0.013, 0.074, 0.18, 0.41, 0.88, 1.3], "Rh from the precursor alone, with no sink for its carbon": [0, 0, 0, 0, 0, 0, 0], "Rh from the precursor alone, if its residues can form solids, and its carbon graphite, with no barrier": [0, 0, 0, 0, 0, 0, 0], "earlier_cycles_that_did_grow_where_the_last_doesn't,_if_ten_or_more": {"75 °C": 34, "100 °C": 12}, "C left in broken ligands by its first dose": [7.1, 0.37, 0.37, 0.39, 0.71, 2.0, 5.4], "at_225_°C_where_the_cycles_give_no_growth": {"left_on_each_nm2": {"O*": 9.9, "Cl*": 3.8, "AlCl*": 0.15}}}, "RPBE": {"outcomes": {"50 to 325 °C": "no growth of RhAl, with solid Al2O3 favoured", "350 to 375 °C": "self-limited growth, with solid Al2O3 favoured", "400 to 475 °C": "self-limited growth, off the film's composition, with solid Al2O3 favoured", "500 to 650 °C": "self-limited growth, off the film's composition"}, "°C": [100, 150, 200, 250, 300, 350, 400], "Rh in a cycle": [0.01, 0.008, 0.0091, 0.02, 0.064, 0.21, 0.58], "Al in a cycle": [0, 0.0098, 0.0091, 0.02, 0.064, 0.21, 0.14], "Rh from the precursor alone, with no sink for its carbon": [0.022, 0.008, 0.0077, 0.008, 0.0085, 0.0093, 0.01], "Rh from the precursor alone, if its residues can form solids, and its carbon graphite, with no barrier": [0.022, 0.008, 0.0077, 0.008, 0.0085, 0.0093, 0.01], "still_changing_in_the_last_cycle": "100 °C", "C left in broken ligands by its first dose": [2.8, 0, 0, 0, 0, 0, 0], "at_325_°C_where_the_cycles_give_no_growth": {"left_on_each_nm2": {"O*": 3.9, "Rh*": 0.14}, "most_limiting_step": "OH* + H* → H2O*, in the dose and purge of H2. Its barrier on the bare face is 1.00 eV. Made ten times faster both ways, it raises the growth a few cycles later from 0.12 to 0.91, the most of 20 tried that pile up no residue. Over the last 20 of 200 more cycles the mean growth is 0.91 with that haste, and 0.12 without."}}, "rev-vdW-DF2, if every adsorbate crowds every other": {"50 to 175 °C": "no growth of RhAl, with solid Al2O3 favoured", "200 to 550 °C": "self-limited growth, off the film's composition, with solid Al2O3 favoured", "575 to 650 °C": "self-limited growth, off the film's composition"}, "rev-vdW-DF2, if a metal atom can join or leave the film with one halogen, as at a kink": {"50 to 100 °C": "no growth of RhAl, with solid Al2O3 favoured", "125 to 225 °C": "self-limited growth, off the film's composition, with solid Al2O3 favoured", "250 to 275 °C": "self-limited growth, with solid Al2O3 favoured", "300 to 525 °C": "self-limited growth, off the film's composition, with solid Al2O3 favoured", "550 to 650 °C": "self-limited growth, off the film's composition"}}, "one_simulated_cycle": {"about": "Cycle 51 of rev-vdW-DF2's simulation at 275 °C, on each nm². Only the largest amounts are given.", "doses": [{"dose": "Rh(acac)(CO)2", "gases_given_off_less_taken_up": {"CO(g)": 5.2, "Rh(acac)(CO)2(g)": -2.6, "CH3CCC(CH3)O(g)": 2.6, "H2(g)": 1.3}, "left_after_its_purge": {"O*": 9.9, "Cl*": 1.4, "Rh*": 0.2}, "change_in_solids": {"Rh(s)": 2.6}}, {"dose": "AlCl3", "gases_given_off_less_taken_up": {"AlCl3(g)": -0.85, "[AlCl3]2(g)": -0.48}, "left_after_its_purge": {"O*": 9.9, "Cl*": 6.9, "Rh*": 0.2}, "change_in_solids": {"RhAl(s)": 1.8, "Rh(s)": -1.8}}, {"dose": "H2", "gases_given_off_less_taken_up": {"HCl(g)": 5.4, "H2(g)": -5.3, "H2O(g)": 2.6}, "left_after_its_purge": {"O*": 7.4, "Cl*": 1.4, "Rh*": 0.2}, "change_in_solids": {}}]}, "simulated_window_up_to_400_°C": {"rev-vdW-DF2": "none", "r²SCAN+rVV10": "none", "optB88-vdW": "none", "RPBE": "none", "agreement": "No functional has one.", "rev-vdW-DF2, if every adsorbate crowds every other": "none", "rev-vdW-DF2, if a metal atom can join or leave the film with one halogen, as at a kink": "none", "self-limited growth, without the window's other conditions": {"rev-vdW-DF2": "125 to 400 °C", "r²SCAN+rVV10": "175 to 400 °C", "optB88-vdW": "250 to 400 °C", "RPBE": "350 to 400 °C"}}}